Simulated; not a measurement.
{"material": "amorphous Zr₆₉Al₁₈Ti₁₃ oxide", "family": "optical oxide films and glasses", "design": {"base": "Zr", "second": "Ti", "second_percent": 13, "third": "Al", "third_percent": 18, "fourth": null, "fourth_percent": 0}, "nominal_atomic_percent": {"Al": 6.19, "O": 65.64, "Ti": 4.47, "Zr": 23.71}, "method": "One cell of this glass, which learned potentials quenched from the melt and DFT then relaxed. One cell's values scatter about the glass's. Springs kept the hot anions from pairing. So fast a quench leaves more disorder than a real glass has, and the composition may really crystallise or unmix. VASP then calculated the cells in r²SCAN+rVV10 at one k-point, without spin. A cell counts as relaxed if no force is over 0.15 eV/Å. A learned potential proposes how the ions follow a strain or a field, and directions in which it slides are pinned. That can leave one cell's modulus a fifth too high. The moduli are Voigt's averages, an upper bound. Neighbours are counted within 1.32 times the cation's usual distance to its three nearest anions, and their means are over the cations. The mean bond length averages each kind of bond's median. The formation energy is from the elements' crystals and molecules, whose runs had their own cutoff and k-meshes, with no correction. The electrons' responses are plain r²SCAN's. The spectrum is of independent electrons on a finer mesh, with the empty bands raised by HSE06's shift. Tauc's line is fitted where α is 30,000 to 200,000 per cm, and no gap is given where it ends well below the cells' lowest transitions. The index is at 633 nm, from ε∞ in a finite field, with that spectrum's dispersion.", "check_against_measurements": {"summary": "Against measurements on dense films and bulk glasses of oxides and oxynitrides, this method's mean error, and its root-mean-square error in a change, were: density 1% low and 5% (45 cases); Young's modulus 18% low and 21% (29 cases); index 1% high and 3% (34 cases); dielectric constant κ 3% low and 37% (76 cases); Tauc gap 13% low and 23% (31 cases, and 1 with no value). Over amorphous materials of all sorts, they were 1% high and 2% for 50 bond lengths, and 1% high and 13% for 53 coordination numbers. No formation energy or thermal conductivity was compared.", "properties": {"density": {"bar": "met", "least_change_taken_as_resolved": "12%"}, "Young's modulus": {"bar": "missed, with an error in a change of 21% (23% among films), against a bar of 11% and 64% for predicting no change", "least_change_taken_as_resolved": "26%"}, "refractive index": {"bar": "missed, with an error in a change of 4.1% among films, against a bar of 3.5% and 19% for predicting no change", "least_change_taken_as_resolved": "7%"}, "dielectric constant κ": {"bar": "missed, with an error in a change of 37% (45% among films), against a bar of 15% and 90% for predicting no change", "least_change_taken_as_resolved": "57%"}, "Tauc gap": {"bar": "missed, with an error in a change of 23%, against a bar of 9% and 39% for predicting no change", "least_change_taken_as_resolved": "26%"}, "mean bond length": {"bar": "missed, with an error in a change of 2.7% among films, against a bar of 2% and 22% for predicting no change", "least_change_taken_as_resolved": "4%"}, "mean coordination number": {"bar": "missed, with an error in a change of 13% (15% among films), against a bar of 10% and 69% for predicting no change", "least_change_taken_as_resolved": "17%"}}}, "known_limit": "In the comparison with measurements, five of nine films with much La or Zr had a calculated κ of 1.6 to 1.8 times the measured one, though two of LaLuO₃ had a third too little. So a rise in κ that comes from adding either may not be real.", "atoms_in_the_cell": {"Al": 6, "O": 67, "Ti": 5, "Zr": 24}, "density_g_per_cm3": 4.858, "youngs_modulus_gpa": 124.891, "mean_coordination": 6.057, "mean_bond_length_angstrom": 2.06, "formation_energy_ev_per_atom": -3.538, "static_dielectric_constant": 21.117, "refractive_index": 2.13, "tauc_gap_ev": 4.65, "bulk_modulus_gpa": 118.033, "shear_modulus_gpa": 47.177, "electronic_dielectric_constant": 4.375, "hse06_gap_between_levels_at_gamma_ev": 4.662, "failures": [], "structure_from_the_learned_potential": {"cubic_cell_side_angstrom": 10.808, "positions_angstrom": {"Al": [[1.901, 3.827, 1.871], [3.756, 5.029, 3.431], [1.676, 9.377, 9.004], [7.987, 1.06, 9.667], [0.327, 0.618, 5.757], [3.255, 1.442, 6.787]], "O": [[2.625, 9.895, 2.911], [0.227, 9.792, 4.609], [5.563, 6.644, 6.123], [4.116, 1.233, 0.823], [1.959, 4.703, 3.418], [5.339, 6.859, 10.604], [0.385, 3.311, 9.266], [0.243, 2.033, 6.936], [1.488, 2.131, 1.838], [3.22, 8.593, 8.859], [4.211, 8.831, 5.311], [2.879, 6.447, 0.677], [9.502, 10.792, 6.274], [0.324, 10.753, 1.815], [9.359, 4.831, 7.315], [6.799, 1.235, 5.014], [3.323, 5.856, 5.102], [9.677, 0.464, 9.739], [1.693, 7.723, 3.581], [5.032, 4.123, 4.296], [8.629, 10.723, 2.683], [8.791, 4.97, 1.229], [1.485, 8.528, 0.963], [7.548, 7.148, 1.766], [6.528, 9.837, 0.857], [7.472, 7.992, 9.736], [2.002, 7.927, 6.326], [3.677, 4.192, 1.776], [0.991, 4.902, 6.627], [9.243, 8.146, 3.514], [6.174, 4.644, 0.577], [7.053, 5.709, 8.456], [7.76, 2.144, 8.305], [10.641, 6.844, 1.829], [10.325, 5.049, 4.28], [5.499, 8.469, 8.026], [8.548, 2.91, 3.084], [10.553, 7.189, 5.889], [6.438, 3.869, 6.569], [7.241, 9.639, 6.109], [3.655, 5.656, 7.743], [8.509, 2.811, 5.934], [2.54, 1.883, 8.403], [9.101, 8.112, 7.704], [10.749, 1.86, 4.422], [1.703, 10.756, 10.163], [9.643, 2.56, 0.77], [2.161, 0.533, 5.652], [4.004, 9.318, 0.671], [0.789, 4.655, 0.746], [7.869, 7.237, 5.513], [6.166, 2.446, 2.487], [3.59, 4.181, 9.867], [4.734, 0.58, 6.482], [7.362, 5.242, 3.778], [7.551, 10.429, 8.735], [1.361, 5.863, 8.998], [3.293, 3.228, 6.564], [5.077, 0.134, 3.147], [9.306, 8.963, 0.788], [0.316, 8.246, 9.339], [7.057, 1.518, 0.241], [8.233, 3.998, 9.856], [4.54, 6.613, 2.902], [6.552, 8.799, 3.577], [9.765, 6.054, 9.908], [0.902, 10.36, 7.734]], "Ti": [[7.814, 4.026, 7.882], [5.639, 0.83, 1.603], [4.325, 5.151, 0.315], [7.782, 9.17, 2.041], [10.098, 4.076, 10.556]], "Zr": [[2.281, 9.411, 4.9], [0.647, 1.23, 8.845], [5.609, 10.321, 4.957], [2.349, 0.315, 1.238], [7.113, 7.474, 7.427], [3.807, 7.587, 7.118], [10.604, 6.436, 7.843], [10.329, 3.528, 5.714], [3.267, 8.024, 1.958], [1.318, 6.127, 4.891], [7.567, 3.223, 1.212], [5.376, 8.73, 10.084], [4.637, 4.664, 6.255], [9.11, 6.063, 2.906], [6.946, 3.164, 4.376], [0.898, 6.736, 0.07], [10.051, 1.476, 2.545], [6.255, 6.916, 4.14], [7.769, 0.772, 6.743], [0.094, 8.881, 2.474], [2.27, 4.065, 8.318], [9.286, 8.759, 5.541], [7.527, 6.081, 10.647], [9.172, 9.203, 9.594]]}}, "structure_relaxed_by_dft": {"cubic_cell_side_angstrom": 10.778, "positions_angstrom": {"Al": [[1.907, 3.806, 1.86], [3.744, 4.999, 3.439], [1.65, 9.358, 8.904], [7.956, 1.052, 9.654], [0.341, 0.586, 5.828], [3.302, 1.416, 6.814]], "O": [[2.579, 9.865, 2.898], [0.225, 9.773, 4.627], [5.562, 6.614, 6.091], [4.078, 1.273, 0.799], [1.95, 4.66, 3.418], [5.308, 6.878, 10.599], [0.39, 3.308, 9.252], [0.246, 2.044, 6.946], [1.472, 2.116, 1.823], [3.197, 8.577, 8.805], [4.189, 8.807, 5.288], [2.858, 6.432, 0.686], [9.436, 0.001, 6.267], [0.317, 10.717, 1.767], [9.326, 4.81, 7.295], [6.77, 1.204, 4.961], [3.323, 5.836, 5.093], [9.635, 0.44, 9.723], [1.717, 7.689, 3.565], [5.022, 4.092, 4.292], [8.617, 10.715, 2.664], [8.777, 4.969, 1.234], [1.491, 8.528, 0.941], [7.498, 7.127, 1.822], [6.518, 9.824, 0.849], [7.439, 7.98, 9.699], [1.976, 7.904, 6.32], [3.676, 4.18, 1.778], [0.999, 4.875, 6.603], [9.215, 8.153, 3.491], [6.152, 4.65, 0.592], [7.012, 5.703, 8.447], [7.781, 2.139, 8.295], [10.64, 6.817, 1.846], [10.297, 5.028, 4.269], [5.474, 8.446, 7.986], [8.554, 2.89, 3.071], [10.514, 7.156, 5.843], [6.432, 3.82, 6.586], [7.209, 9.574, 6.093], [3.655, 5.631, 7.721], [8.485, 2.758, 5.893], [2.539, 1.861, 8.402], [9.078, 8.09, 7.666], [10.758, 1.822, 4.437], [1.678, 10.709, 10.087], [9.612, 2.553, 0.743], [2.202, 0.521, 5.676], [3.98, 9.336, 0.664], [0.798, 4.638, 0.74], [7.858, 7.197, 5.457], [6.144, 2.441, 2.484], [3.579, 4.177, 9.852], [4.805, 0.571, 6.541], [7.348, 5.193, 3.744], [7.477, 10.395, 8.738], [1.357, 5.853, 8.969], [3.315, 3.195, 6.565], [5.025, 0.125, 3.112], [9.285, 8.907, 0.791], [0.313, 8.227, 9.29], [7.017, 1.537, 0.237], [8.185, 4.005, 9.853], [4.522, 6.577, 2.889], [6.527, 8.799, 3.56], [9.728, 6.058, 9.888], [0.846, 10.354, 7.655]], "Ti": [[7.791, 4.029, 7.901], [5.594, 0.85, 1.579], [4.318, 5.157, 0.323], [7.774, 9.174, 2.045], [10.069, 4.082, 10.543]], "Zr": [[2.267, 9.387, 4.891], [0.624, 1.259, 8.844], [5.594, 10.281, 4.921], [2.344, 0.271, 1.195], [7.084, 7.463, 7.375], [3.794, 7.55, 7.082], [10.576, 6.423, 7.802], [10.295, 3.488, 5.678], [3.271, 8.003, 1.949], [1.313, 6.097, 4.87], [7.544, 3.228, 1.218], [5.367, 8.751, 10.034], [4.649, 4.637, 6.243], [9.098, 6.058, 2.914], [6.942, 3.143, 4.362], [0.889, 6.739, 0.061], [10.08, 1.494, 2.538], [6.259, 6.892, 4.077], [7.688, 0.778, 6.736], [0.114, 8.86, 2.474], [2.27, 4.051, 8.29], [9.256, 8.752, 5.529], [7.496, 6.077, 10.623], [9.138, 9.171, 9.567]]}}, "run_times": ["melt and quench on the learned potential PET-MAD-S 1.6 (with VASP's single points, to correct its pressure), 6 runs (99 to 102 atoms): 4,837 to 8,271 s each on 4 vCPUs (AMD EPYC, Intel Xeon).", "r²SCAN+rVV10 relaxation in VASP, 6 runs (99 to 102 atoms): 318 to 949 s each on 16 vCPUs (AMD EPYC, Intel Xeon).", "r²SCAN response to a field in VASP, 4 runs (99 to 102 atoms): 940 to 2,037 s each on 16 vCPUs (AMD EPYC, Intel Xeon).", "r²SCAN+rVV10 force constants in VASP, 4 runs (99 to 102 atoms): 531 to 1,302 s each on 16 vCPUs (AMD EPYC, Intel Xeon).", "r²SCAN+rVV10 elastic constants in VASP, 6 runs (99 to 102 atoms): 702 to 1,205 s each on 16 vCPUs (AMD EPYC, Intel Xeon).", "HSE06 levels in VASP, 4 runs (99 to 102 atoms): 188 to 298 s each on 16 vCPUs (AMD EPYC, Intel Xeon).", "r²SCAN optical spectrum in VASP, 4 runs (99 to 102 atoms): 919 to 1,029 s each on 16 vCPUs (AMD EPYC)."]}